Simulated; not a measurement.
{"formula": "RbCuF4", "space_group": "P2_1/c", "property": "band gap", "method": {"name": "HSE06, without phonons or spin–orbit coupling, but for the values that name the coupling", "program": "dft", "known_error": "In our one test on a compound with trivalent Cu, Ag or Au, the mixed-valent AgO, HSE06's gap was a few tenths of an eV narrower than the measured one, though it often overstates other metals' gaps between d levels."}, "notes": ["If this gap lies between the filled and the empty d levels of Cu, HSE06 may overstate it, since in pyrite it sets such levels over 1 eV farther apart than GW does (Zhang and Jiang, 2021, Front. Chem. 9, 747972).", "HSE06's band edges were sought on its k-mesh, at points where the ground state's bands lie at or near their edges, and where its own levels pointed to a narrower gap. So a place that symmetry doesn't fix is usually taken from those bands, and is only rough.", "Coordinates of k are in the reciprocal axes of the conventional cell."], "caution": "The crystal's structure or ground state is in some doubt; see the notes after the results.", "structure": {"cell": {"a": 5.973, "b": 5.423, "c": 5.621, "beta": 90.63}, "sites": [["Rb", "2a", 0, 0, 0], ["Cu", "2d", 0.5, 0, 0.5], ["F", "4e", 0.2042, 0.0186, 0.4985], ["F", "4e", 0.4825, 0.7221, 0.3341]], "relaxed_in": "r²SCAN", "starting_structure": "a guess, made by putting other elements into another crystal's structure, and relaxing or resizing it with learned potentials"}, "values": {"band_gap_eV": 3.08, "gap_type": "indirect", "valence_top_at": "near k = (0.5, 0.17, 0)", "conduction_bottom_at": "zone-boundary point k = (0, 0, 0.5)", "least_direct_gap_eV": 3.31, "least_direct_gap_at": "near k = (0, 0.33, 0)", "band_gap_with_spin_orbit_eV": 3.07}, "ground_state": {"method": "r²SCAN", "program": "dft", "energy_above_hull_meV_per_atom": 41, "band_gap_eV": 1.01, "magnetic_order": "none"}, "notes_on_the_results": {"notes": ["The gap with spin–orbit coupling is HSE06's, less the 0.01 eV that the coupling takes from the gap in r²SCAN on this structure.", "In hindsight, the test on AgO probably shows no error of HSE06's.", "The remaining notes are on the crystal's structure and ground state.", "The crystal's relaxation moved far from the starting structure.", "The crystal lies 41 meV per atom above another structure of this formula, one from our own calculations in space group P-62m."]}, "run_times": {"this_property": ["HSE06 single point with band energies (12 atoms, 90 k-points, bands at 10 k-points): 23 s on 16 vCPUs (AMD EPYC).", "r²SCAN+SOC single point with band energies (12 atoms, 48 k-points, with a search for the band edges over many further k-points): 11 s on 16 vCPUs (AMD EPYC).", "Together these used 9.1 vCPU-minutes.", "Of these, the runs added for a study of the band edges with spin–orbit coupling (methods run: r²SCAN+SOC) used 2.9 vCPU-minutes.", "A calculation may also rest on runs that weren't added for it."]}}